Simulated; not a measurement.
{"formula": "CsLiCeCl5", "space_group": "C2/c", "property": "Bader charges", "method": {"name": "r²SCAN+U (U = 1 eV on Ce), with Bader's analysis of the density", "program": "our DFT code", "known_error": "In our tests on over 100 crystals, our DFT code's and VASP's mean charges of an element differed by 0.01 e in the median, and by about 0.3 e at most, in perchlorates, where our DFT code's match a calculation with all the electrons."}, "notes": ["Sites are numbered by element in the order of the structure's list, and are given only where an element's atoms differ by 0.05 e or more.", "A Bader charge is not an oxidation state: in a salt it's usually smaller, and in an alloy it also counts how the atoms share the space.", "Our own script averages the atoms' charges, and gives any maximum of the density on a bond between two like atoms of a non-metal or metalloid to those atoms.", "The remaining notes are on the crystal's structure and ground state.", "In our tests on UO₂, CeO₂ and CeF₃, the gap in r²SCAN+U was about 1 to 3 eV too narrow (against the measured gaps in Chen and Kaltsoyannis, J. Phys. Chem. C 126, 11426, 2022; Lukens et al., Chemical Science, 2023; and Itoh et al., Journal of Luminescence, 2009).", "r²SCAN+U can choose the wrong magnetic order, or give one to a crystal that really has none."], "caution": "The crystal's structure or ground state is in some doubt; see the notes after the results.", "structure": {"cell": {"a": 9.242, "b": 12.48, "c": 10.384, "beta": 112.85}, "sites": [["Cs", "4e", 0, 0.3469, 0.25], ["Li", "4e", 0, 0.6917, 0.25], ["Ce", "4a", 0, 0, 0], ["Cl", "4e", 0, 0.0762, 0.25], ["Cl", "8f", 0.0994, 0.2021, 0.6085], ["Cl", "8f", 0.1953, 0.426, 0.9162]], "relaxed_in": "r²SCAN+U (U = 1 eV on Ce)", "starting_structure": "a calculated one from the Alexandria database"}, "values": {"mean_charges_e": {"Cs": 0.89, "Li": 0.91, "Ce": 2.11, "Cl": -0.78}, "charges_of_unlike_sites_e": {"Cl1": -0.74, "Cl2": -0.79, "Cl3": -0.79}, "mean_basin_volumes_Å3": {"Cs": 39.6, "Li": 3.9, "Ce": 20.1, "Cl": 38.0}}, "ground_state": {"method": "r²SCAN+U", "program": "our DFT code", "energy_above_hull_meV_per_atom": 47, "magnetic_order": "antiferromagnetic", "kind_of_order_is_decided_in_this_method": false}, "notes_on_the_results": {"notes": ["The basins leave out 8% of the cell, where the density is under 0.001 electrons per bohr³.", "The remaining notes are on the crystal's structure and ground state.", "The magnetic order is undecided, since the lowest states are too close to rank with confidence.", "The gap depends on the order: in r²SCAN+U and on the same k-points, another state, with a net moment of 1.0 μB per formula unit, has a gap that is 0.06 eV narrower."]}, "run_times": {"this_property": ["Our DFT code, r²SCAN+U single point with Bader charges (16 atoms, 84 k-points, spin-polarised): 2.2 min on 16 vCPUs (Intel Xeon)."]}}